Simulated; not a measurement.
{"formula": "BiCu3S3", "space_group": "P2_12_12_1", "property": "the gap, split-off energies, and Rashba and valley splittings of an insulator", "method": {"name": "a study of the band edges with spin–orbit coupling, starting from the crystal as relaxed in r²SCAN", "program": "dft", "settings": {"functional": "r2SCAN"}, "run_in": "r²SCAN with spin–orbit coupling", "as_run": ["The DFT code calculated the crystal again in r²SCAN with spin–orbit coupling, self-consistently and with no atom moved."], "in_general": "The DFT code finds the band edges self-consistently with spin–orbit coupling, on the ground state's structure. A Rashba or other linear coefficient is half the slope at which the spins' branches part, from where time reversal joins them. In r²SCAN, split-off energies lie typically 5% under the measurements in Carrier and Wei (arXiv:cond-mat/0403409). One giant Rashba splitting matches Sakano's photoemission (arXiv:1205.3005). The gaps are too narrow. The DFT code gives the levels and spins. Our own scripts take their differences and slopes, and take the crystal field out of a split-off energy by Hopfield's model."}, "notes": ["The DFT code calculated the crystal again in r²SCAN with spin–orbit coupling, self-consistently and with no atom moved."], "values": {"band_gap_with_spin–orbit_coupling_in_r²SCAN_in_eV": 0.61, "split-off_energy_of_the_valence_edge_in_r²SCAN_in_eV": null, "spin_splitting_at_the_valence_edge_in_r²SCAN_in_meV": 8, "linear_coefficient_of_the_valence_edge's_spin_splitting_in_r²SCAN_in_eV_Å": 0.06, "share_of_Rashba's_pattern_in_the_valence_edge's_spins_in_r²SCAN_in_%": 0, "share_of_the_valence_edge's_spins_on_one_axis_in_r²SCAN_in_%": 97, "overall_share_of_the_valence_edge's_spins_on_one_axis_in_r²SCAN_in_%": 97, "split-off_energy_of_the_conduction_edge_in_r²SCAN_in_eV": null, "spin_splitting_at_the_conduction_edge_in_r²SCAN_in_meV": 121, "linear_coefficient_of_the_conduction_edge's_spin_splitting_in_r²SCAN_in_eV_Å": 1.73, "share_of_Rashba's_pattern_in_the_conduction_edge's_spins_in_r²SCAN_in_%": 0, "share_of_the_conduction_edge's_spins_on_one_axis_in_r²SCAN_in_%": null, "overall_share_of_the_conduction_edge's_spins_on_one_axis_in_r²SCAN_in_%": null, "valley_splitting_of_the_valence_edge_in_r²SCAN_in_meV": 0}, "structure": {"cell": {"a": 6.659, "b": 7.73, "c": 10.46}, "sites": [["Bi", "4a", 0.1232, 0.1961, 0.263], ["Cu", "4a", 0.0256, 0.5599, 0.5417], ["Cu", "4a", 0.0645, 0.1734, 0.5962], ["Cu", "4a", 0.1282, 0.3637, 0.9145], ["S", "4a", 0.0932, 0.8088, 0.4271], ["S", "4a", 0.1019, 0.8271, 0.0585], ["S", "4a", 0.118, 0.5514, 0.7491]], "relaxed_in": "r²SCAN", "starting_structure": "a measured one from the Crystallography Open Database"}, "notes_on_the_results": {"notes": ["Band gap with the coupling: 0.61 eV, indirect, from a point near k = (0, 0.08, 0) to a point near k = (0.36, 0.01, 0), against 1.00 eV without it. Here k is in the reciprocal axes of the conventional cell.", "Without the coupling, neither edge is a threefold level that lies clear of the other bands, so no split-off energy is given.", "Spins at the valence edge: the band's two branches lie 8.4 meV apart. The edge lies 0.068 Å⁻¹ from Γ, where time reversal makes them meet, and 1.8 meV higher than the band there. Near Γ they part by 2αk, with a linear coefficient α of 0.06 eV Å along [0 1 0] and next to nothing across it. The spins keep mostly to one axis, along [0 1 0]. Their component along it makes up 97% of their squared length, with each direction of k weighted by its splitting squared. By the same measure, Rashba's pattern makes up 0%.", "Spins at the conduction edge: the band's two branches lie 121 meV apart. The edge lies 0.132 Å⁻¹ from the zone-boundary point k = (0.5, 0, 0), where time reversal makes them meet, and 118 meV lower than the band there. Near that point they part by 2αk, with a linear coefficient α of 1.73 eV Å along [1 0 0] and next to nothing across it. The two branches carry next to no spin. What they have is about 2% of a full spin, and its share on one axis, 100%, doesn't count."]}, "run_times": {"this_calculation": ["r²SCAN+SOC single point with band energies (28 atoms, 36 k-points, with a search for the band edges over many further k-points): 7.8 min on 16 vCPUs (AMD EPYC)."]}}